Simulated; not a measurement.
{"formula": "MgPt2Zn2", "space_group": "C2/m", "property": "electric field gradients and quadrupole couplings", "method": {"name": "r²SCAN", "program": "dft", "known_error": "These runs use's own PAW data, which differ from the ground state's."}, "notes": ["The gradients are for atoms at rest. Vzz is the tensor's principal value of largest size. A coupling is the size of eQVzz/h, for the isotope's tabulated quadrupole moment Q (Stone, IAEA, INDC(NDS)-0833, 2021).", "Spin–orbit coupling is left out, which can move the gradients at and beside Pt. In our tests it moved some heavy elements' by next to nothing, and Bi's in Bi₂Se₃ by over half.", "We haven't compared a gradient at Pt with measurement, so the known error doesn't cover it."], "caution": "Some of these results are doubtful; see the notes after them.", "values": {"sites": {"Mg": {"Vzz_1e21_V_per_m2": 2.37, "asymmetry": 0.18, "isotope": "25Mg", "quadrupole_coupling_size_MHz": 11.4, "highest_NQR_line_MHz": 3.39}, "Pt": {"Vzz_1e21_V_per_m2": -10.9, "asymmetry": 0.2, "Vzz_axis": "at 67° to its shortest bond (to Zn)"}, "Zn": {"Vzz_1e21_V_per_m2": -2.03, "asymmetry": 0.02, "isotope": "67Zn", "quadrupole_coupling_size_MHz": 5.99, "highest_NQR_line_MHz": 1.8}}}, "structure": {"cell": {"a": 8.52, "b": 3.991, "c": 6.127, "beta": 134.63}, "sites": [["Mg", "2a", 0, 0, 0], ["Pt", "4i", 0.2148, 0, 0.7901], ["Zn", "4i", 0.4207, 0, 0.6131]], "relaxed_in": "r²SCAN", "starting_structure": "a calculated one from the Alexandria database"}, "ground_state": {"method": "r²SCAN", "program": "dft", "energy_above_hull_meV_per_atom": 66, "magnetic_order": "none"}, "notes_on_the_results": {"notes": ["By Löwdin's projections in the DFT code, Pt's d orbitals hold 9.38 electrons, and dxy + dx²−y² − (dxz + dyz)/2 − dz² is +0.04, with z along the axis of Vzz. These counts move charge from anions to cations, so they compare only between sites with like neighbours, and to about 0.03 electron. A positive imbalance makes Vzz more positive, but uneven p orbitals, which aren't counted, often outweigh it.", "The gradient at Pt is what is left of large parts that cancel.", "At Mg and Zn, a coarser mesh of k-points may change the gradient by up to a quarter, or by 0.04 × 10²¹ V/m² where it is small."]}, "run_times": {"this_property": ["r²SCAN single point with electric field gradients (5 atoms, 5,625 k-points): 3.0 min on 4 vCPUs (Intel Xeon).", "r²SCAN single point with electric field gradients on a coarser k-mesh as a check (5 atoms, 2,592 k-points): 66 s on 4 vCPUs (Intel Xeon).", "r²SCAN single point (5 atoms, 1,152 k-points): 50 s on 4 vCPUs (Intel Xeon).", "Together these used 20 vCPU-minutes."]}}